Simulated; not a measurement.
{"formula": "EuSbO2Br", "space_group": "Cmcm", "property": "orbital make-up of the electronic states", "method": {"name": "r²SCAN, with Löwdin's projections of the states", "program": "our DFT code", "known_error": "In our tests on 61 crystals, our DFT code and VASP agreed within 0.05 eV on a centre and 1 point on a share nine times in ten, but another choice of orbitals often changes a share by 10 to 60% of itself, and typically moves a centre by 0.1 eV, or by 0.3 for an early metal's d and 0.7 for a metal's p."}, "notes": ["Our DFT code projects the states on free atoms' orbitals, made orthogonal by Löwdin's method, and our own script averages over energy, so counts and shares are approximate.", "A shell's centre is the mean energy of the middle 80% of its filled states, over all its element's atoms, and its marks are the means around their 10% and 90% points. Its count includes its share of the bonds, so a formally empty shell has one too.", "What a shell has below the lowest energy that is counted, as in the 2s bands of N, O and F, is left out, so its count can be short.", "Energies are from the valence-band top, and states are counted down to −12 eV, or −17 for Sb 5s. A shell may have gaps between its marks, so its centre is a mean and needn't be a level. Weight in a distant band can pull a mark far out, and the centre too.", "The shares of the highest filled and the lowest empty state are means over any states that are degenerate with them. Those within 0.3 eV can differ, since a flatter band nearby can outweigh that state.", "The rest of the states lies in shells that aren't named, such as most elements' outer s, or in no orbital, as between the atoms. Most metals' empty p shells aren't projected on, so their neighbours' counts and shares take in part of that weight.", "The d shell of Eu is wide enough to take in part of the neighbours' states, so its weight in the filled states can be too high.", "These states are calculated without spin–orbit coupling, which would split Br 4p, Eu 4f and Sb 5p, and could mix or swap the make-up of the band edges.", "The remaining notes are on the crystal's structure and ground state.", "r²SCAN can make the volume of a compound of divalent Eu 5% too small.", "r²SCAN puts europium's filled 4f states too high, so the real gap may be much wider than r²SCAN's.", "The ground state's two gaps alone don't show whether spin–orbit coupling has inverted the bands.", "With spin–orbit coupling a gap in r²SCAN is usually too narrow, unless the bands are inverted, so it needn't be nearer the real one than the gap without.", "r²SCAN can choose the wrong magnetic order, or give one to a crystal that really has none."], "caution": "The crystal's structure or ground state is in some doubt; see the notes after the results.", "values": {"filled_shells": {"Eu 5d": {"electrons_per_atom": 0.9, "centre_eV": -5.87, "lower_mark_eV": -8.3, "upper_mark_eV": -3.8}, "Eu 4f": {"electrons_per_atom": 7.0, "centre_eV": -0.08, "lower_mark_eV": -0.2, "upper_mark_eV": 0.0}, "Sb 5s": {"electrons_per_atom": 1.5, "centre_eV": -9.27, "lower_mark_eV": -12.3, "upper_mark_eV": -3.4}, "Sb 5p": {"electrons_per_atom": 1.6, "centre_eV": -6.53, "lower_mark_eV": -8.3, "upper_mark_eV": -3.4}, "O 2p": {"electrons_per_atom": 4.8, "centre_eV": -6.04, "lower_mark_eV": -8.6, "upper_mark_eV": -4.4}, "Br 4p": {"electrons_per_atom": 5.4, "centre_eV": -5.23, "lower_mark_eV": -6.4, "upper_mark_eV": -4.3}}, "shares_within_0.3_eV_of_the_valence_band_top_percent": {"Eu 4f": 98}, "shares_within_0.3_eV_of_the_conduction_band_bottom_percent": {"Sb 5p": 50, "Eu 5d": 11, "O 2p": 4, "Eu 4f": 3, "Br 4p": 3, "Sb 5s": 3, "the rest": 26}, "shares_of_the_highest_filled_state_percent": {"Eu 4f": 98, "O 2p": 1}, "shares_of_the_lowest_empty_state_percent": {"Sb 5p": 26, "Eu 5d": 23, "Sb 5s": 8, "O 2p": 6, "Eu 4f": 6, "Br 4p": 1, "the rest": 30}, "other_spins_edge_below_the_valence_band_top_eV": 2.91, "other_spins_edge_above_the_conduction_band_bottom_eV": 0.06, "top_and_bottom_have_opposite_spins": false}, "structure": {"cell": {"a": 5.708, "b": 12.542, "c": 5.494}, "sites": [["Eu", "4c", 0, 0.1134, 0.25], ["Sb", "4c", 0, 0.4257, 0.25], ["O", "8e", 0.2752, 0, 0], ["Br", "4c", 0, 0.7559, 0.25]], "relaxed_in": "r²SCAN", "starting_structure": "a calculated one, made by putting other elements into a structure from the Materials Project or the Crystallography Open Database and relaxing it with the learned potential PET-OMat"}, "ground_state": {"method": "r²SCAN", "program": "our DFT code", "energy_above_hull_meV_per_atom": 0, "magnetic_order": "ferromagnetic"}, "notes_on_the_results": {"notes": ["The remaining notes are on the crystal's structure and ground state.", "Going by its formulas, the lowest mixture of competing phases holds more trivalent Eu than the crystal does. r²SCAN binds that ion too weakly, and so puts the crystal too low against that mixture."]}, "run_times": {"this_property": ["Our DFT code, r²SCAN single point with density of states (10 atoms, 6×6×6 k-mesh, 1,210-point k-mesh for the density of states, spin-polarised): 24 s on 16 vCPUs (AMD EPYC)."]}}